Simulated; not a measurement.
{"formula": "MnCo2Sn3", "space_group": "Cmmm", "property": "relaxed structure and formation energy", "method": {"name": "r²SCAN", "program": "dft", "known_error": "On magnetic metals in our tests, it missed measured formation enthalpies by 0.08 eV per atom and volumes by 2% on average. Its competing phases and elements may have used one too. Put on one zero, their energies agreed within 0.13 meV per atom in nine of ten, but about one magnetic run in fifty ended in another state."}, "notes": ["A learned potential took the relaxation's first steps, and DFT finished it. No distortion of lower symmetry was looked for, except any that an order of spins or orbitals brings, so the crystal may be unstable against one.", "The values with spin–orbit coupling rest on a further run, with no atom moved and the spins started along c. All the others leave it out.", "The hull is built from a list of measured and predicted phases of these elements, in the same method. Most of those were relaxed by a learned potential and then loosely by DFT, which in a few left the potential's cell as it was.", "In our tests the cohesive energies of 22 transition metals missed by 0.4 eV per atom on average, and a compound carries its elements' errors in proportion.", "The states at the Fermi level are averaged over about 0.1 eV.", "A label such as Sn1 counts that element's sites, in the structure's order.", "Our list of phases has no other structure of this formula, so none was compared.", "r²SCAN puts the magnetic metals Cr, Fe and Co too low in energy beside many of their compounds, so one that has been made can seem unstable, most of all where that element is among its competing phases. In our tests, the formation energies of CoSb, Co₂P, Zr₂Co, HfCo₂, FeGe, FeSi and Cr₃Si lay about 0.1 to 0.2 eV per atom above measured ones, but those of Pt's alloys with Cr or Fe (CrPt₃, FePt, FePt₃ and Fe₃Pt) lay about as far below. r²SCAN puts grey tin, the reference for Sn, about 0.1 eV per atom too far below white tin, the metal (against the real difference in Mehl et al., arXiv:2010.07168). So a metal's formation energy can be about 0.1 eV too high for each Sn atom, as our fit to measured intermetallics also finds, with a wide scatter. That changes its energy above the hull only where elemental Sn is a competing phase.", "A non-collinear magnetic order, of which none was calculated, may be lower.", "r²SCAN can give a metal moments that are too large, or that the real one lacks, and can choose the wrong order."], "caution": "Some of these results are doubtful; see the notes after them.", "values": {"formation_energy_eV_per_atom": -0.005, "energy_above_hull_meV_per_atom": 83, "cohesive_energy_eV_per_atom": 3.75, "band_gap_eV": 0.0, "states_at_fermi_level_per_eV_per_atom": 0.32, "unenhanced_sommerfeld_coefficient_mJ_per_K2_per_mol_of_atoms": 0.75, "density_g_per_cm3": 8.19, "volume_Å3_per_atom": 17.87, "magnetic_order": "antiferromagnetic", "kind_of_order_is_decided_in_this_method": true, "net_moment_μB_per_formula_unit": 0.0, "formation_energy_with_spin_orbit_eV_per_atom": -0.004, "band_gap_with_spin_orbit_eV": 0.0, "states_at_fermi_level_with_spin_orbit_per_eV_per_atom": 0.33, "dimensions_of_bonding": 3, "is_polar": false, "nearest_neighbours_Å": {"Co–Sn": 2.62, "Mn–Co": 2.62}, "neighbours": {"Mn": "4 Co at 2.62 Å and 6 Sn (4 at 2.70 and 2 at 2.73 Å)", "Co": "2 Mn at 2.62 Å, 6 Sn (2 at 2.62 and 4 at 2.67 Å) and 2 Co at 2.73 Å", "Sn1": "4 Co at 2.62 Å and 2 Mn at 2.73 Å", "Sn2": "4 Co at 2.67 Å, 2 Mn at 2.70 Å and 3 Sn (2 at 3.04 and 1 at 3.13 Å)"}, "lowest_mixture_of_other_formulas": [{"formula": "Co2MnSn", "space_group": "Fm-3m", "share_of_atoms": 0.667, "formation_energy_eV_per_atom": -0.132, "structure_is_from": "the Materials Project"}, {"formula": "Sn", "share_of_atoms": 0.333}], "energy_above_that_mixture_meV_per_atom": 83}, "structure": {"cell": {"a": 5.464, "b": 8.919, "c": 4.401}, "sites": [["Mn", "2a", 0, 0, 0], ["Co", "4e", 0.25, 0.25, 0], ["Sn", "2b", 0.5, 0, 0], ["Sn", "4j", 0, 0.1754, 0.5]], "relaxed_in": "r²SCAN", "before_relaxation": {"source": "a calculated one from the Open Quantum Materials Database", "space_group": "Cmmm", "cell": {"a": 5.442, "b": 8.928, "c": 4.385}, "sites": [["Mn", "2a", 0, 0, 0], ["Co", "4e", 0.25, 0.25, 0], ["Sn", "2b", 0.5, 0, 0], ["Sn", "4j", 0, 0.1754, 0.5]]}}, "notes_on_the_results": {"notes": ["The formation energy is relative to antiferromagnetic δ-Mn (lower in r²SCAN than its usual form), ferromagnetic fcc Co (lower in r²SCAN than its usual form) and grey Sn.", "The relaxed crystal is itself among the listed phases, one from OQMD.", "In its magnetic order, a distortion strains the crystal by up to 0.2% and shifts atoms by up to 0.06 Å, which is averaged out in the structure that is given."]}, "run_times": {"relaxation_and_ground_state": ["The learned potential PET-OMat, first guess at the structure, which DFT may not use (6 atoms): 8 s on 4 vCPUs (AMD EPYC).", "r²SCAN single point, 12 runs (spin-polarised): from 7 s (6 atoms, 420 k-points, light settings) to 1.9 min (12 atoms, 210 k-points, light settings) on 4 vCPUs, summing to 7.7 min.", "r²SCAN single point (12 atoms, 210 k-points, spin-polarised, light settings): 10 s on 16 vCPUs (AMD EPYC).", "r²SCAN relaxation, 2 runs (spin-polarised): 17 s (6 atoms, 360 k-points, 5 steps) and 3.2 min (12 atoms, 180 k-points, 9 steps) on 4 vCPUs.", "r²SCAN relaxation (12 atoms, 180 k-points, spin-polarised, 8 steps): 31 s on 16 vCPUs (AMD EPYC).", "r²SCAN single point, 2 runs (6 atoms, 420 k-points, spin-polarised, light settings): 52 s to 2.2 min each on 4 vCPUs.", "r²SCAN single point, 2 runs (12 atoms, 240 k-points, spin-polarised, light settings): 17 to 25 s each on 16 vCPUs.", "r²SCAN single point with band energies (12 atoms, 384 k-points, bands at 301 k-points, spin-polarised): 4.3 min on 4 vCPUs (Intel Xeon 6975P-C).", "r²SCAN single point with density of states (12 atoms, 100 k-points, 800-point k-mesh for the density of states, spin-polarised): 67 s on 4 vCPUs (AMD EPYC 9R45).", "r²SCAN+SOC single point with density of states (12 atoms, 100 k-points, 800-point k-mesh for the density of states): 4.8 min on 16 vCPUs (AMD EPYC).", "Together these used 3.0 vCPU-hours."]}}